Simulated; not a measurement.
{"formula": "C16H16O14U", "space_group": "P-1", "property": "Bader charges", "method": {"name": "r²SCAN+rVV10, with Bader's analysis of the density", "program": "our DFT code", "known_error": "In our tests on over 100 crystals, our DFT code's and VASP's mean charges of an element differed by 0.01 e in the median, and by about 0.3 e at most, in perchlorates, where our DFT code's match a calculation with all the electrons."}, "notes": ["Sites are numbered by element in the order of the structure's list, and are given only where an element's atoms differ by 0.05 e or more.", "A Bader charge is not an oxidation state: in a salt it's usually smaller, and in an alloy it also counts how the atoms share the space.", "Our own script averages the atoms' charges, and gives any maximum of the density on a bond between two like atoms of a non-metal or metalloid to those atoms.", "The values leave out spin–orbit coupling.", "The remaining notes are on the crystal's structure and ground state.", "The gap in r²SCAN+rVV10 is typically 20 to 30% too narrow, by our tests.", "With spin–orbit coupling a gap in r²SCAN+rVV10 is usually too narrow, so it needn't be nearer the real one than the gap without."], "values": {"mean_charges_e": {"U": 3.09, "H": 0.44, "C": 0.41, "O": -1.19}, "charges_of_unlike_sites_e": {"H1": 0.1, "H2": 0.63, "H3": 0.09, "H4": 0.09, "H5": 0.64, "H6": 0.64, "H7": 0.65, "H8": 0.67, "C1": -0.01, "C2": 0.0, "C3": 1.71, "C4": -0.02, "C5": -0.02, "C6": 0.0, "C7": -0.01, "C8": 1.68, "O1": -0.93, "O2": -1.22, "O3": -1.26, "O4": -1.23, "O5": -1.24, "O6": -1.23, "O7": -1.24}, "mean_basin_volumes_Å3": {"U": 14.4, "H": 3.1, "C": 8.7, "O": 16.4}}, "structure": {"cell": {"a": 5.46, "b": 6.449, "c": 13.662, "alpha": 98.72, "beta": 91.72, "gamma": 113}, "sites": [["U", "1a", 0, 0, 0], ["H", "2i", 0.0936, 0.9594, 0.3322], ["H", "2i", 0.14, 0.6449, 0.2033], ["H", "2i", 0.2379, 0.8076, 0.4126], ["H", "2i", 0.3985, 0.5995, 0.5124], ["H", "2i", 0.4278, 0.8293, 0.1956], ["H", "2i", 0.3936, 0.7396, 1.0043], ["H", "2i", 0.4575, 0.6452, 0.9005], ["H", "2i", 0.4444, 0.6102, 0.2925], ["C", "2i", 0.0145, 0.9455, 0.6319], ["C", "2i", 0.0533, 0.9393, 0.5306], ["C", "2i", 0.0848, 0.8696, 0.7986], ["C", "2i", 0.1154, 0.8324, 0.6898], ["C", "2i", 0.1988, 0.8157, 0.4899], ["C", "2i", 0.2524, 0.7029, 0.6472], ["C", "2i", 0.2945, 0.699, 0.547], ["C", "2i", 0.3336, 0.5616, 0.7057], ["O", "2i", 0.0882, 0.7828, 0.0384], ["O", "2i", 0.1422, 0.2131, 0.1701], ["O", "2i", 0.2532, 0.5272, 0.7877], ["O", "2i", 0.2843, 0.0028, 0.8595], ["O", "2i", 0.3102, 0.7425, 0.2411], ["O", "2i", 0.4621, 0.2748, 0.0322], ["O", "2i", 0.4882, 0.4722, 0.6619]], "relaxed_in": "r²SCAN+rVV10", "starting_structure": "a measured one from the Crystallography Open Database"}, "ground_state": {"method": "r²SCAN+rVV10", "program": "our DFT code", "energy_above_hull_meV_per_atom": 121, "magnetic_order": "none"}, "run_times": {"this_property": ["Our DFT code, r²SCAN+rVV10 single point with Bader charges (47 atoms, 112 k-points): 43 s on 16 vCPUs (AMD EPYC)."]}}